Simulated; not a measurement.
{"formula": "SrFe2Ge2", "space_group": "C2/m", "property": "altermagnetism and spin splitting", "method": {"name": "r²SCAN", "program": "dft", "known_error": "Its classing of a given order agreed with a second analysis for all 137 antiferromagnets in our tests, so it is as sure as the calculated order and structure."}, "notes": ["These values belong to the calculated collinear order, which may well not be the real one, and another order would have others.", "The remaining notes are on the crystal's structure and ground state.", "r²SCAN puts the magnetic metals Cr, Fe and Co too low in energy beside many of their compounds, so one that has been made can seem unstable, most of all where that element is among its competing phases.", "r²SCAN can give a metal moments that are too large, or that the real one lacks, and can choose the wrong order."], "caution": "The crystal's structure or ground state is in some doubt; see the notes after the results.", "structure": {"cell": {"a": 11.758, "b": 4.076, "c": 4.111, "beta": 108.71}, "sites": [["Sr", "2a", 0, 0, 0], ["Fe", "4i", 0.2488, 0, 0.7768], ["Ge", "4i", 0.3723, 0, 0.3905]], "relaxed_in": "r²SCAN", "starting_structure": "a calculated one from the Alexandria database"}, "values": {"is_altermagnet": false, "largest_spin_moment_within_a_sphere_μB": 2.77}, "ground_state": {"method": "r²SCAN", "program": "dft", "energy_above_hull_meV_per_atom": 91, "magnetic_order": "antiferromagnetic"}, "notes_on_the_results": {"notes": ["In the calculated order, spins are parallel out to 2.74 Å, and opposed in all of the Fe–Fe pairs at 3.06 Å and in none at 4.08 Å. The real crystal's pattern can be another.", "It isn't an altermagnet, since a translation takes one spin's atoms to the other's, which makes the two spins' bands the same at every k-point. None of the orders that were searched is one.", "The remaining notes are on the crystal's structure and ground state.", "The crystal's relaxation began in space group I4/mmm with 5 atoms in the primitive cell, and didn't keep that symmetry.", "Against the structure on which the magnetic orders were first compared, the lowest one's relaxation strains the crystal by up to 2.0% and shifts atoms by up to 0.12 Å."]}}